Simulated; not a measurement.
{"formula": "Ba3ThSe7", "space_group": "Imm2", "property": "the gap and the moments in a hybrid functional", "method": {"name": "a hybrid functional, starting from the crystal as relaxed in r²SCAN+rVV10", "program": "dft", "settings": {"hybrid": "B3LYP"}, "run_in": "B3LYP", "as_run": ["The DFT code calculated the crystal as relaxed in r²SCAN+rVV10, with no atom moved, in B3LYP, which has 20% exact exchange at every range, with parameters fitted to molecules."], "in_general": "Bands and any moments are made self-consistent in the hybrid from the ground state's magnetic order, with atoms held and without spin–orbit coupling. The less a crystal screens, the more exact exchange it needs. In our tests against 125 nonmagnetic solids' measured gaps, HSE06 was mostly nearer where PBE0 gave under 5 eV, which averaged 0.5 too wide. PBE0 was nearer above. Beyond 6.5 eV both fell short. The DFT code gives the levels and the moments, and our own scripts find the band edges among them."}, "notes": ["The DFT code calculated the crystal as relaxed in r²SCAN+rVV10, with no atom moved, in B3LYP, which has 20% exact exchange at every range, with parameters fitted to molecules."], "values": {"band_gap_by_B3LYP_in_eV": 2.16}, "structure": {"cell": {"a": 5.825, "b": 12.484, "c": 9.534}, "sites": [["Ba", "2a", 0, 0, 0], ["Ba", "4d", 0, 0.2605, 0.2917], ["Th", "2b", 0, 0.5, 0.9072], ["Se", "2a", 0, 0, 0.3493], ["Se", "4c", 0.2955, 0, 0.699], ["Se", "4d", 0, 0.2664, 0.9479], ["Se", "4d", 0, 0.4046, 0.6113]], "relaxed_in": "r²SCAN+rVV10", "starting_structure": "a calculated one from the Materials Project"}, "notes_on_the_results": {"notes": ["Band gap (B3LYP): 2.16 eV, indirect, from a point near k = (0.51, 0, 0) to the zone-boundary point k = (0.5, 0.5, 0). At their nearest, the two edges' k-points lie 0.25 Å⁻¹ apart. The least direct gap is 2.18 eV, at a point near k = (0.51, 0, 0). r²SCAN+rVV10's own gap is 1.18 eV, and its least direct gap is 1.19 eV. Here k is in the reciprocal axes of the conventional cell."]}, "run_times": {"this_calculation": ["B3LYP single point with band energies (11 atoms, 45 k-points, bands at 8 k-points): 57 s on 16 vCPUs (AMD EPYC)."]}}